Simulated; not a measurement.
{"formula": "CsCdPbAs2", "space_group": "C2/m", "property": "Bader charges", "method": {"name": "r²SCAN+rVV10, with Bader's analysis of the density", "program": "our DFT code", "known_error": "In our tests on over 100 crystals, our DFT code's and VASP's mean charges of an element differed by 0.01 e in the median, and by about 0.3 e at most, in perchlorates, where our DFT code's match a calculation with all the electrons."}, "notes": ["Sites are numbered by element in the order of the structure's list, and are given only where an element's atoms differ by 0.05 e or more.", "A Bader charge is not an oxidation state: in a salt it's usually smaller, and in an alloy it also counts how the atoms share the space.", "Our own script averages the atoms' charges, and gives any maximum of the density on a bond between two like atoms of a non-metal or metalloid to those atoms.", "The values leave out spin–orbit coupling.", "The remaining notes are on the crystal's structure and ground state.", "Without spin–orbit coupling, the gap in r²SCAN+rVV10 of a compound of Pb, Bi or Po can be far wider than the real one, as it is in PbTe and Bi₂Te₃."], "caution": "The crystal's structure or ground state is in some doubt; see the notes after the results.", "structure": {"cell": {"a": 15.746, "b": 4.455, "c": 11.601, "beta": 131}, "sites": [["Cs", "4i", 0.149, 0, 0.1758], ["Cd", "4i", 0.1582, 0, 0.8435], ["Pb", "4i", 0.3866, 0, 0.5847], ["As", "4i", 0.0972, 0, 0.558], ["As", "4i", 0.409, 0, 0.1141]], "relaxed_in": "r²SCAN+rVV10", "starting_structure": "a calculated one from the Alexandria database"}, "values": {"mean_charges_e": {"Cs": 0.71, "Cd": 0.48, "Pb": 0.35, "As": -0.77}, "charges_of_unlike_sites_e": {"As1": -0.56, "As2": -0.98}, "mean_basin_volumes_Å3": {"Cs": 35.3, "Cd": 22.6, "Pb": 32.5, "As": 31.5}}, "ground_state": {"method": "r²SCAN+rVV10", "program": "our DFT code", "energy_above_hull_meV_per_atom": 35, "magnetic_order": "none"}, "notes_on_the_results": {"notes": ["The remaining notes are on the crystal's structure and ground state.", "The crystal's relaxation moved far from the starting structure."]}, "run_times": {"this_property": ["Our DFT code, r²SCAN+rVV10 single point with Bader charges (10 atoms, 160 k-points): 20 s on 16 vCPUs (Intel Xeon)."]}}